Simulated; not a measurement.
{"formula": "Li9NS3", "space_group": "Pm-3m", "property": "dielectric response", "method": {"name": "r²SCAN perturbation theory, at 0 K", "program": "dft", "known_error": "In our tests against measurements, in r²SCAN, electronic permittivities of main-group and closed-shell compounds were typically 4% too high (65 crystals), and static ones under 20 were 4% off (85, mostly measured at room temperature)."}, "notes": ["The indices and the reflectance, at normal incidence, hold well below the gap and above the vibrations, and the polarisability is by Clausius and Mossotti's relation.", "Tensors have x along a and y in the plane of a and b, and a Born tensor is that of the atom at its site's listed position, with a row for each direction of the field. An element's sites are numbered in the structure's order.", "The listed frequencies are harmonic, at Γ and transverse, with each degenerate set given once. Stability away from Γ wasn't calculated.", "The remaining notes are on the crystal's structure and ground state.", "The gap in r²SCAN is typically 20 to 30% too narrow, by our tests."], "structure": {"cell": {"a": 5.484}, "sites": [["Li", "1a", 0, 0, 0], ["Li", "8g", 0.2835, 0.2835, 0.2835], ["N", "1b", 0.5, 0.5, 0.5], ["S", "3d", 0.5, 0, 0]], "relaxed_in": "r²SCAN", "starting_structure": "a calculated one from the Materials Project"}, "values": {"static_permittivity": 11.3, "electronic_permittivity": 4.1, "ionic_permittivity": 7.16, "refractive_index": 2.03, "principal_refractive_indices": [2.025, 2.025, 2.025], "birefringence": 0.0, "reflectance_below_the_gap": 0.115, "electronic_polarisability_Å3_per_formula_unit": 20.0, "static_permittivity_tensor": [[11.3, 0, 0], [0, 11.3, 0], [0, 0, 11.3]], "electronic_permittivity_tensor": [[4.1, 0, 0], [0, 4.1, 0], [0, 0, 4.1]], "born_charges_e": [{"site": "Li1", "mean": 1.24}, {"site": "Li2", "mean": 0.9, "tensor": [[0.9, -0.01, -0.01], [-0.01, 0.9, -0.01], [-0.01, -0.01, 0.9]]}, {"site": "N", "mean": -2.38}, {"site": "S", "mean": -2.01, "tensor": [[-2.24, 0, 0], [0, -1.89, 0], [0, 0, -1.89]]}], "infrared_active_frequencies_cm-1": [172, 266, 290, 451, 504], "permittivity_that_each_adds": [3.66, 0.26, 1.79, 1.33, 0.11], "other_optical_frequencies_cm-1": [184, 216, 225, 296, 313, 443, 451, 566, 592], "highest_polar_longitudinal_frequency_cm-1": 559}, "ground_state": {"method": "r²SCAN", "program": "dft", "energy_above_hull_meV_per_atom": 6, "magnetic_order": "none"}, "notes_on_the_results": {"notes": ["Of the 7.16 that the ions add to the mean permittivity, 3.66 comes from the vibration at 172 cm⁻¹ (kinetic energy 50% Li and 49% S), 1.79 from that at 290 cm⁻¹ (47% S, 42% Li and 11% N) and 1.33 from that at 451 cm⁻¹ (69% N and 30% Li). The polar vibrations' mean frequency, weighted by what each adds and taken over inverse squares, is 214 cm⁻¹.", "The lowest optical vibration's kinetic energy is 50% Li and 49% S, and the highest one's 100% Li.", "The structure's symmetry forbids piezoelectricity."]}, "run_times": {"this_property": ["r²SCAN DFPT Γ-point phonons, permittivity and Born charges with their ground state (13 atoms, 5×5×5 k-mesh, further k-points of its own for the field's response): 16 s on 16 vCPUs (AMD EPYC)."]}}